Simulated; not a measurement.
{"formula": "FeCoAs6", "space_group": "C2/m", "property": "Bader charges", "method": {"name": "r²SCAN, with Bader's analysis of the density", "program": "our DFT code", "known_error": "In our tests on over 100 crystals, our DFT code's and VASP's mean charges of an element differed by 0.01 e in the median, and by about 0.3 e at most, in perchlorates, where our DFT code's match a calculation with all the electrons."}, "notes": ["Sites are numbered by element in the order of the structure's list, and are given only where an element's atoms differ by 0.05 e or more.", "A Bader charge is not an oxidation state: in a salt it's usually smaller, and in an alloy it also counts how the atoms share the space.", "Our own script averages the atoms' charges, and gives any maximum of the density on a bond between two like atoms of a non-metal or metalloid to those atoms.", "Electrons between the atoms, as in an electride, count as an atom's unless the density has a maximum there.", "The remaining notes are on the crystal's structure and ground state.", "r²SCAN puts the magnetic metals Cr, Fe and Co too low in energy beside many of their compounds, so one that has been made can seem unstable, most of all where that element is among its competing phases.", "r²SCAN can give a metal moments that are too large, or that the real one lacks, and can choose the wrong order."], "caution": "The crystal's structure or ground state is in some doubt; see the notes after the results.", "structure": {"cell": {"a": 11.613, "b": 8.25, "c": 8.251, "beta": 134.68}, "sites": [["Fe", "4e", 0.25, 0.25, 0], ["Co", "4f", 0.25, 0.25, 0.5], ["As", "4i", 0.152, 0, 0.8035], ["As", "4i", 0.1606, 0, 0.5113], ["As", "8j", 0.0013, 0.3496, 0.345], ["As", "8j", 0.1504, 0.1563, 0.1523]], "relaxed_in": "r²SCAN", "starting_structure": "a calculated one from the Alexandria database"}, "values": {"mean_charges_e": {"Fe": 0.39, "Co": 0.14, "As": -0.09}, "charges_of_unlike_sites_e": {"As1": -0.15, "As2": -0.03, "As3": -0.09, "As4": -0.09}, "mean_basin_volumes_Å3": {"Fe": 11.2, "Co": 11.5, "As": 19.6}}, "ground_state": {"method": "r²SCAN", "program": "our DFT code", "energy_above_hull_meV_per_atom": 8, "magnetic_order": "antiferromagnetic"}, "notes_on_the_results": {"notes": ["The remaining notes are on the crystal's structure and ground state.", "The ground state's bands, in r²SCAN, touch or overlap only slightly, and that functional can close a real gap."]}, "run_times": {"this_property": ["Our DFT code, r²SCAN single point with Bader charges (32 atoms, 150 k-points, spin-polarised): 3.5 min on 16 vCPUs (AMD EPYC)."]}}